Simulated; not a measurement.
{"formula": "Ba2AlIr3O12", "space_group": "R-3m", "property": "magnetic ground state among collinear orders", "method": {"name": "r²SCAN", "program": "dft", "known_error": "On oxides and halides that come out as metals without a U in our tests, it told rightly whether a magnet has a net moment or is an antiferromagnet in 25 of 44, and gave moments to 32 of 38 that have no magnetic order. Its competing phases and elements may have used any of our builds. Put on one zero, their energies agreed within 0.13 meV per atom in nine of ten, but about one magnetic run in fifty ended in another state."}, "notes": ["The moments are spins alone, and a site's is that within a sphere whose radius is about 0.4 of its atom's shortest bond. That holds only a third to three quarters of a 4d or 5d ion's spin.", "A label such as O1 counts that element's sites, in the structure's order.", "The values with spin–orbit coupling rest on a further run, with no atom moved and the spins started along c. All the others leave it out.", "Without a U, r²SCAN can turn an insulating oxide or halide with moments into a metal.", "The magnetic orders were compared without spin–orbit coupling, which is strong on Ir, and can change which is lowest.", "r²SCAN can give a metal moments that are too large, or that the real one lacks, and can choose the wrong order."], "caution": "Some of these results are doubtful; see the notes after them.", "structure": {"cell": {"a": 7.112, "c": 16.808}, "sites": [["Ba", "6c", 0, 0, 0.3499], ["Al", "3a", 0, 0, 0], ["Ir", "9d", 0.5, 0, 0.5], ["O", "18h", 0.1249, 0.8751, 0.9396], ["O", "18h", 0.1318, 0.8682, 0.2014]], "relaxed_in": "r²SCAN", "starting_structure": "a calculated one from the Alexandria database"}, "values": {"magnetic_order": "antiferromagnetic", "kind_of_order_is_decided_in_this_method": true, "net_moment_μB_per_formula_unit": 0.0, "site_moments_μB": {"Ir": [0.87, -0.87, 0.78, -0.78], "O1": [0.29, -0.29], "O2": [0.15, -0.15, 0.05, -0.05, 0.02, -0.02]}, "with_spin_orbit": {"sizes_of_spin_moments_μB": {"Ir": 0.78, "O": {"from": 0.02, "to": 0.29}}}, "without_it_on_the_same_k_points": {"sizes_of_spin_moments_μB": {"Ir": 0.84, "O": {"from": 0.02, "to": 0.3}}}, "list_of_orders": [{"order": "spins opposed in none of the Ir–Ir pairs at 3.55 Å, all at 5.99 Å and none at 6.15 Å", "energy_meV_per_magnetic_atom": -17.2}, {"order": "the ground state's order (spins opposed in 2/3 of the Ir–Ir pairs at 3.55 Å, 2/3 at 5.99 Å and 1/3 at 6.15 Å)", "energy_meV_per_magnetic_atom": -10.9}, {"order": "spins opposed in 2/3 of the Ir–Ir pairs at 3.55 Å, 2/3 at 5.99 Å and 2/3 at 6.15 Å", "energy_meV_per_magnetic_atom": -9.1}, {"order": "spins opposed in 2/3 of the Ir–Ir pairs at 3.55 Å, 1/3 at 5.99 Å and 1/3 at 6.15 Å", "energy_meV_per_magnetic_atom": -6.2}, {"order": "parallel spins", "energy_meV_per_magnetic_atom": 0}]}, "ground_state": {"method": "r²SCAN", "program": "dft", "energy_above_hull_meV_per_atom": 77}, "notes_on_the_results": {"notes": ["By their coarse meshes of k-points, the list's energies can be several meV off.", "Spins are opposed in 2/3 of the Ir–Ir pairs at 3.56 Å.", "This is the lowest state found from eight collinear starts. The list's distances and energies, per Ir, are from rougher runs with fewer k-points, on the structure relaxed from parallel spins. With the two compared states relaxed and with the full k-points, this state lies 24 meV per Ir below parallel spins. The order that is lowest in the list ends 5.6 meV per Ir above this one. The list leaves out further states, from −6.1 up.", "In its magnetic order, a distortion shifts atoms by up to 0.10 Å, which is averaged out in the structure that is given.", "Spin–orbit coupling takes the ground state's density of states at the Fermi level from 0.11 to 0.19 per eV per atom."]}}